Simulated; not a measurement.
{"formula": "AsN", "space_group": "C2/m", "property": "orbital make-up of the electronic states", "method": {"name": "r²SCAN+rVV10, with Löwdin's projections of the states", "program": "our DFT code", "known_error": "In our tests on 61 crystals, our DFT code and VASP agreed within 0.05 eV on a centre and 1 point on a share nine times in ten, but another choice of orbitals often changes a share by 10 to 60% of itself, and typically moves a centre by 0.1 eV, or by 0.3 for an early metal's d and 0.7 for a metal's p."}, "notes": ["Our DFT code projects the states on free atoms' orbitals, made orthogonal by Löwdin's method, and our own script averages over energy, so counts and shares are approximate.", "A shell's centre is the mean energy of the middle 80% of its filled states, over all its element's atoms, and its marks are the means around their 10% and 90% points. Its count includes its share of the bonds, so a formally empty shell has one too.", "What a shell has below the lowest energy that is counted, as in the 2s bands of N, O and F, is left out, so its count can be short.", "Energies are from the valence-band top, and states are counted down to −12 eV, or −17 for As 4s. A shell may have gaps between its marks, so its centre is a mean and needn't be a level. Weight in a distant band can pull a mark far out, and the centre too.", "The shares of the highest filled and the lowest empty state are means over any states that are degenerate with them. Those within 0.3 eV can differ, since a flatter band nearby can outweigh that state.", "The rest of the states lies in shells that aren't named, such as most elements' outer s, or in no orbital, as between the atoms.", "The remaining notes are on the crystal's structure and ground state.", "The gap in r²SCAN+rVV10 is typically 20 to 30% too narrow, by our tests."], "values": {"filled_shells": {"As 4s": {"electrons_per_atom": 1.8, "centre_eV": -9.8, "lower_mark_eV": -13.4, "upper_mark_eV": -3.7}, "As 4p": {"electrons_per_atom": 3.0, "centre_eV": -2.42, "lower_mark_eV": -6.5, "upper_mark_eV": -0.5}, "N 2p": {"electrons_per_atom": 3.0, "centre_eV": -6.55, "lower_mark_eV": -8.4, "upper_mark_eV": -5.3}}, "shares_within_0.3_eV_of_the_valence_band_top_percent": {"As 4p": 86, "As 4s": 9, "N 2p": 1, "the rest": 3}, "shares_within_0.3_eV_of_the_conduction_band_bottom_percent": {"As 4p": 79, "As 4s": 9, "N 2p": 5, "the rest": 7}, "shares_of_the_highest_filled_state_percent": {"As 4p": 98, "the rest": 2}, "shares_of_the_lowest_empty_state_percent": {"As 4p": 79, "As 4s": 9, "N 2p": 6, "the rest": 6}}, "structure": {"cell": {"a": 6.192, "b": 3.566, "c": 8.64, "beta": 98.53}, "sites": [["As", "4i", 0.15, 0, 0.4199], ["N", "4i", 0.4529, 0, 0.0488]], "relaxed_in": "r²SCAN+rVV10", "starting_structure": "a calculated one from the Alexandria database"}, "ground_state": {"method": "r²SCAN+rVV10", "program": "our DFT code", "energy_above_hull_meV_per_atom": 24, "magnetic_order": "none"}, "run_times": {"this_property": ["Our DFT code, r²SCAN+rVV10 single point with density of states (4 atoms, 192 k-points, 2,268-point k-mesh for the density of states): 8 s on 16 vCPUs (AMD EPYC)."]}}